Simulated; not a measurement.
{"formula": "Ti3InO", "space_group": "Pm-3m", "property": "orbital make-up of the electronic states", "method": {"name": "r²SCAN, with Löwdin's projections of the states", "program": "our DFT code", "known_error": "In our tests on 61 crystals, our DFT code and VASP agreed within 0.05 eV on a centre and 1 point on a share nine times in ten, but another choice of orbitals often changes a share by 10 to 60% of itself, and typically moves a centre by 0.1 eV, or by 0.3 for an early metal's d and 0.7 for a metal's p."}, "notes": ["Our DFT code projects the states on free atoms' orbitals, made orthogonal by Löwdin's method, and our own script averages over energy, so counts and shares are approximate.", "A shell's centre is the mean energy of the middle 80% of its filled states, over all its element's atoms, and its marks are the means around their 10% and 90% points. Its count includes its share of the bonds, so a formally empty shell has one too.", "What a shell has below the lowest energy that is counted, as in the 2s bands of N, O and F, is left out, so its count can be short.", "Energies are from the Fermi level, and states are counted down to −12 eV, or −17 for In 5s. A shell may have gaps between its marks, so its centre is a mean and needn't be a level. Weight in a distant band can pull a mark far out, and the centre too.", "Densities of states are of both spins, and are converged to about 5%, except beside narrow peaks and in dips. Those at the Fermi level are averaged over about 0.1 eV, so beside a steep edge they take in its tail.", "The rest of the states lies in shells that aren't named, such as most elements' outer s, or in no orbital, as between the atoms. Most metals' empty p shells aren't projected on, so their neighbours' counts and shares take in part of that weight.", "These states are calculated without spin–orbit coupling, which would split In 5p.", "The remaining notes are on the crystal's structure and ground state.", "r²SCAN can give a metal moments that are too large, or that the real one lacks, and can choose the wrong order."], "caution": "The crystal's structure or ground state is in some doubt; see the notes after the results.", "structure": {"cell": {"a": 4.201}, "sites": [["Ti", "3c", 0, 0.5, 0.5], ["In", "1a", 0, 0, 0], ["O", "1b", 0.5, 0.5, 0.5]], "relaxed_in": "r²SCAN", "starting_structure": "a calculated one from the Open Quantum Materials Database"}, "values": {"filled_shells": {"Ti 3d": {"electrons_per_atom": 2.9, "centre_eV": -1.79, "lower_mark_eV": -6.3, "upper_mark_eV": -0.3}, "In 5s": {"electrons_per_atom": 1.2, "centre_eV": -6.79, "lower_mark_eV": -8.4, "upper_mark_eV": -5.1}, "In 5p": {"electrons_per_atom": 2.7, "centre_eV": -2.74, "lower_mark_eV": -4.8, "upper_mark_eV": -1.6}, "O 2p": {"electrons_per_atom": 4.9, "centre_eV": -7.64, "lower_mark_eV": -8.5, "upper_mark_eV": -6.6}}, "states_at_the_fermi_level_per_eV_per_atom": 0.64, "mean_states_per_eV_per_atom_in_ranges_from_the_fermi_level": {"−1.5 to 0 eV": 0.61, "−0.3 to 0 eV": 0.72, "0 to 0.3 eV": 0.74, "0 to 1.5 eV": 0.97}, "shares_at_the_fermi_level_percent": {"Ti 3d": 88, "In 5p": 4, "O 2p": 2, "the rest": 5}, "states_at_the_fermi_level_per_eV_per_atom_of_its_element": {"Ti 3d": 0.93, "In 5s": 0.015, "In 5p": 0.14, "O 2p": 0.056}}, "ground_state": {"method": "r²SCAN", "program": "our DFT code", "energy_above_hull_meV_per_atom": 52, "magnetic_order": "ferromagnetic", "kind_of_order_is_decided_in_this_method": false}, "notes_on_the_results": {"notes": ["Within 1.5 eV of the Fermi level the density of states, per eV and atom and averaged over about 0.1 eV, is highest (1.22) at +0.95 eV. Within 1.5 eV of the Fermi level it is lowest (0.34) at −1.30 eV.", "The remaining notes are on the crystal's structure and ground state.", "Another structure of this formula, one from OQMD in space group Cmcm, lies 26 meV per atom below the crystal.", "The magnetic order is undecided, since the lowest states are too close to rank with confidence."]}, "run_times": {"this_property": ["Our DFT code, r²SCAN single point with density of states (5 atoms, 9×9×9 k-mesh, 16×16×16 k-mesh for the density of states, spin-polarised): 26 s on 4 vCPUs (AMD EPYC)."]}}